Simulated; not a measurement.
{"material": "amorphous SiO₂/largely crystalline HfO₂ with an oxide layer of 75% Ce and 25% Lu", "family": "dipole layers between amorphous silica and largely crystalline hafnia", "design": {"dopant": "Lu", "codopant": "Ce", "share": 75}, "added_cations_1e14_per_cm2": {"Ce": 5.44, "Lu": 1.81}, "method": "Learned potentials made this structure. NEP89 quenched the two films, and PET-MAD relaxed them, and then, with every mass set to 25 u, melted the middle of the stack at 5000 K, held it at 3200 K for 4.5 ps, cooled it to 1400 K in 9 ps and then to 100 K, and relaxed it. r²SCAN at 500 eV (PAW, Γ point, dipole correction) then relaxed it for up to 12 steps, towards 0.12 eV/Å. Atoms tagged 0 stayed where the potentials put them, and those tagged 2 moved as one body. The undoped stacks' and crystalline oxides' values were calculated beforehand in the DFT code, with the same PAW files. A threshold shift is the vacuum step of a blank, which is the same stack with a layer of HfO₂, less this stack's.", "check_against_measurements": "This method missed its check: for six elements, differences between mean shifts were 0.32 V off, where 0.25 was allowed and predicting no change gives 0.44. That supports a large change's direction, and not its size. The other quantities are unchecked. No measured shift was compared for Ce. No measured shift was compared for Lu.", "limits": "There is no silicon channel, gate metal or fixed charge, and the layer was put at the interface by hand. The potentials have no explicit long-range electrostatics. PET-MAD's energies favour large dipoles more than r²SCAN's do, so it probably exaggerates differences between layers. The slab's free faces can set its gap. The melt's height is fixed by an assumed volume for each oxide, which the added thickness mostly repeats.", "note": "This is one small glass. Its step scatters from glass to glass by 0.6 to 1.2 V, depending on the layer, so only the mean of many is a prediction. A state's shares are as the DFT code divides it among the atoms, and another division would give other shares.", "zero_of_the_shifts": "The blank only adds HfO₂ to HfO₂, which should shift nothing, yet its vacuum step lies 0.26 ± 0.05 V from that of the stack with no layer, for an unknown cause. So the zero of these shifts is unsure by about that much, and those from the blank were mostly more negative than the measured ones.", "threshold_shift_of_all_cells_V": {"mean": -0.427, "standard_error": 0.062, "cells": 127, "mean_from_the_stack_with_no_layer": -0.159}, "r2SCAN": {"vacuum_step_hafnia_less_silica_eV": -1.228, "slab_gap_eV": 1.738, "highest_filled_state_shares": {"O": 0.95, "Si": 0.0, "Hf": 0.04, "Ce": 0.0, "Lu": 0.0}, "lowest_empty_state_shares": {"O": 0.04, "Si": 0.0, "Hf": 0.0, "Ce": 0.96, "Lu": 0.0}, "threshold_shift_V": -0.124, "largest_force_left_eV_per_angstrom": 0.059, "dopants": {"Ce": {"effective_coordination_number": 4.86, "oxygen_bond_angstrom": 2.224, "share_of_its_oxygens_on_Si": 0.33, "share_of_its_oxygens_on_Hf": 0.58}, "Lu": {"effective_coordination_number": 4.7, "oxygen_bond_angstrom": 2.179, "share_of_its_oxygens_on_Si": 0.56, "share_of_its_oxygens_on_Hf": 0.33}}, "Si_O_Si_bridges": 42, "oxygens_on_one_Si": 12, "O_O_bonds": 0}, "structure_from_the_learned_potentials": {"cell_angstrom": [10.5, 10.5, 29.0], "elements": "O O O O Si O O Si O Si O Si O O O O O Si Si O O Si Si Si O Si O O O Si O O O Si Si O O O Si O Si O O Si O Si O O Si O O O O O Si O O O O O O Si O Si Si O O O Si O O Si O O Hf O O O O O Hf O Hf Hf O O O Hf Hf O Hf Hf O O Hf Hf O O O O O O O O O Hf O O Hf Hf O O O O O O O Hf O O O Hf Hf Hf O Hf Hf O O O Hf O O O Hf O O O Hf O Hf O Hf O O O O O O Ce Ce Lu O O Ce O O O Ce O O Lu O Ce Ce O O", "tags": "11101010110011101010101001111111010100000111000000000001100111001111000111221212221211212222211111112212122121221211212111211122221221122111212211111111111111111111111", "positions_angstrom": [[2.668, 6.217, 11.328], [7.484, 7.941, 9.706], [9.708, 0.462, 11.782], [5.884, 2.443, 5.415], [10.095, 0.707, 10.199], [0.564, 1.267, 5.33], [7.04, 0.806, 12.129], [8.22, 1.629, 8.215], [9.705, 5.732, 11.599], [2.44, 4.932, 10.395], [4.979, 0.571, 7.18], [3.121, 4.092, 7.597], [6.279, 8.556, 11.99], [0.266, 9.858, 9.479], [0.648, 0.976, 14.392], [8.508, 2.124, 5.175], [5.535, 3.358, 14.133], [9.2, 8.319, 5.792], [1.197, 8.574, 8.934], [8.0, 7.351, 5.186], [5.7, 0.786, 9.811], [5.835, 0.018, 8.433], [6.398, 7.434, 10.838], [1.862, 1.843, 8.692], [3.276, 1.653, 5.546], [4.213, 7.963, 8.913], [6.413, 3.093, 10.957], [3.284, 4.922, 8.989], [9.015, 5.974, 9.036], [2.076, 0.875, 13.631], [8.698, 1.494, 9.753], [0.51, 7.38, 9.764], [7.012, 6.582, 7.463], [10.24, 5.967, 10.11], [3.934, 6.487, 6.084], [2.793, 8.619, 9.431], [9.583, 1.3, 7.412], [5.411, 6.386, 5.39], [4.66, 1.943, 6.364], [0.157, 7.94, 5.143], [6.974, 6.236, 5.862], [3.948, 5.412, 15.78], [3.148, 1.709, 9.657], [8.492, 1.048, 12.79], [1.915, 0.639, 7.6], [9.534, 1.0, 5.808], [1.792, 3.168, 7.729], [2.84, 7.321, 5.225], [8.152, 7.243, 8.423], [7.395, 0.229, 8.027], [2.162, 9.77, 5.339], [4.149, 7.168, 7.526], [7.429, 4.682, 5.543], [3.195, 5.057, 6.31], [1.643, 8.293, 5.722], [4.512, 1.566, 11.907], [4.912, 7.186, 10.164], [9.048, 9.944, 5.541], [7.467, 2.858, 7.457], [9.206, 6.193, 18.068], [2.904, 3.678, 11.318], [5.979, 1.583, 11.174], [4.41, 3.12, 7.454], [1.981, 0.748, 5.955], [3.133, 2.087, 11.246], [0.649, 1.851, 9.748], [5.344, 9.039, 8.576], [4.254, 2.856, 16.342], [7.337, 3.072, 5.849], [9.196, 7.953, 7.395], [1.437, 8.235, 7.319], [4.644, 2.189, 14.866], [7.57, 8.764, 20.23], [2.369, 9.765, 13.641], [2.37, 0.731, 23.429], [0.618, 7.13, 23.854], [7.789, 0.832, 19.707], [2.374, 9.978, 21.845], [0.559, 6.193, 19.87], [5.871, 9.985, 21.842], [9.37, 0.732, 23.427], [5.871, 7.458, 22.042], [9.324, 10.022, 19.762], [5.87, 0.735, 23.426], [0.382, 0.703, 19.439], [8.62, 2.655, 13.174], [5.87, 2.208, 22.036], [7.6, 2.439, 18.348], [7.622, 8.572, 22.325], [7.621, 4.69, 23.799], [5.87, 5.984, 23.43], [0.622, 3.317, 22.327], [4.122, 4.689, 23.802], [4.772, 7.09, 13.733], [6.901, 7.445, 13.599], [0.895, 2.402, 18.594], [7.588, 6.123, 20.078], [4.072, 6.061, 19.773], [0.154, 8.061, 16.082], [7.619, 3.588, 20.138], [0.621, 4.687, 23.799], [9.371, 7.453, 22.033], [6.384, 9.029, 18.005], [7.624, 7.132, 23.852], [8.589, 0.289, 14.245], [7.622, 3.322, 22.325], [2.371, 7.45, 22.039], [0.158, 4.378, 14.867], [4.12, 8.57, 22.329], [9.361, 4.938, 19.704], [7.621, 9.94, 23.8], [0.619, 9.937, 23.796], [4.28, 3.44, 20.192], [2.371, 2.2, 22.038], [6.228, 6.17, 17.848], [4.162, 9.302, 20.105], [4.119, 7.13, 23.857], [5.807, 5.076, 19.734], [9.372, 2.204, 22.038], [8.94, 7.875, 13.604], [2.752, 1.169, 18.785], [2.306, 5.21, 19.69], [4.12, 3.321, 22.327], [7.641, 7.426, 18.53], [9.223, 8.795, 18.198], [2.256, 9.886, 19.623], [2.37, 5.981, 23.431], [5.87, 4.736, 21.844], [4.12, 1.88, 23.853], [4.122, 9.939, 23.802], [4.217, 2.485, 18.387], [7.62, 1.882, 23.851], [9.368, 9.981, 21.842], [2.524, 3.716, 18.282], [6.003, 10.07, 19.654], [9.372, 4.73, 21.841], [0.621, 1.879, 23.857], [5.713, 1.111, 18.318], [0.471, 7.531, 18.09], [0.544, 8.784, 20.218], [9.37, 5.983, 23.425], [1.221, 7.254, 13.598], [0.622, 8.567, 22.324], [2.373, 4.729, 21.846], [8.476, 1.065, 17.012], [5.906, 3.71, 18.204], [7.664, 3.426, 16.355], [6.809, 6.129, 11.723], [0.892, 4.832, 9.893], [0.1, 9.101, 14.405], [3.214, 7.724, 12.71], [6.994, 4.131, 12.63], [5.448, 0.822, 15.107], [3.135, 1.923, 14.299], [6.006, 4.843, 16.054], [0.72, 3.648, 20.205], [2.025, 8.77, 18.088], [0.903, 2.552, 16.614], [6.968, 10.227, 16.107], [1.965, 1.336, 12.072], [1.673, 5.937, 17.614], [9.962, 5.995, 13.597], [7.492, 5.574, 14.27], [9.567, 2.512, 15.407], [2.153, 4.511, 16.067], [9.493, 3.292, 18.396], [6.8, 8.349, 15.366]]}, "structure_after_r2SCAN": {"cell_angstrom": [10.5, 10.5, 29.0], "elements": "O O O O Si O O Si O Si O Si O O O O O Si Si O O Si Si Si O Si O O O Si O O O Si Si O O O Si O Si O O Si O Si O O Si O O O O O Si O O O O O O Si O Si Si O O O Si O O Si O O Hf O O O O O Hf O Hf Hf O O O Hf Hf O Hf Hf O O Hf Hf O O O O O O O O O Hf O O Hf Hf O O O O O O O Hf O O O Hf Hf Hf O Hf Hf O O O Hf O O O Hf O O O Hf O Hf O Hf O O O O O O Ce Ce Lu O O Ce O O O Ce O O Lu O Ce Ce O O", "tags": "11101010110011101010101001111111010100000111000000000001100111001111000111221212221211212222211111112212122121221211212111211122221221122111212211111111111111111111111", "positions_angstrom": [[2.702, 6.273, 11.322], [7.485, 8.064, 9.622], [9.804, 0.511, 11.773], [5.884, 2.443, 5.415], [10.116, 0.714, 10.172], [0.564, 1.267, 5.33], [7.162, 0.946, 12.106], [8.22, 1.629, 8.215], [9.639, 5.7, 11.627], [2.443, 4.991, 10.396], [4.979, 0.571, 7.18], [3.121, 4.092, 7.597], [6.265, 8.757, 11.86], [0.257, 9.861, 9.458], [0.865, 1.158, 14.348], [8.508, 2.124, 5.175], [5.739, 3.665, 13.917], [9.2, 8.319, 5.792], [1.167, 8.565, 8.927], [8.0, 7.351, 5.186], [5.772, 0.847, 9.8], [5.835, 0.018, 8.433], [6.392, 7.595, 10.747], [1.862, 1.843, 8.692], [3.276, 1.653, 5.546], [4.171, 7.968, 8.905], [6.633, 3.201, 10.855], [3.264, 4.947, 8.979], [8.973, 5.978, 9.081], [2.307, 1.015, 13.614], [8.72, 1.499, 9.746], [0.458, 7.397, 9.786], [7.012, 6.582, 7.463], [10.211, 5.976, 10.138], [3.934, 6.487, 6.084], [2.754, 8.598, 9.442], [9.583, 1.3, 7.412], [5.411, 6.386, 5.39], [4.66, 1.943, 6.364], [0.157, 7.94, 5.143], [6.974, 6.236, 5.862], [4.162, 5.728, 15.663], [3.186, 1.764, 9.616], [8.622, 1.205, 12.738], [1.915, 0.639, 7.6], [9.534, 1.0, 5.808], [1.792, 3.168, 7.729], [2.84, 7.321, 5.225], [8.152, 7.243, 8.423], [7.395, 0.229, 8.027], [2.162, 9.77, 5.339], [4.149, 7.168, 7.526], [7.429, 4.682, 5.543], [3.195, 5.057, 6.31], [1.643, 8.293, 5.722], [4.663, 1.779, 11.835], [4.905, 7.219, 10.156], [9.048, 9.944, 5.541], [7.467, 2.858, 7.457], [9.466, 6.533, 17.876], [2.9, 3.737, 11.315], [6.124, 1.716, 11.107], [4.41, 3.12, 7.454], [1.981, 0.748, 5.955], [3.239, 2.171, 11.189], [0.675, 1.854, 9.762], [5.276, 9.076, 8.617], [4.525, 3.185, 16.145], [7.337, 3.072, 5.849], [9.196, 7.953, 7.395], [1.437, 8.235, 7.319], [4.88, 2.494, 14.678], [7.84, 9.148, 20.027], [2.593, 9.908, 13.683], [2.641, 1.15, 23.23], [0.888, 7.549, 23.654], [8.053, 1.202, 19.506], [2.644, 10.397, 21.645], [0.829, 6.58, 19.666], [6.142, 10.404, 21.642], [9.64, 1.151, 23.228], [6.141, 7.877, 21.843], [9.59, 10.392, 19.561], [6.141, 1.154, 23.226], [0.648, 1.07, 19.246], [8.83, 2.802, 13.062], [6.141, 2.627, 21.836], [7.854, 2.807, 18.178], [7.892, 8.991, 22.126], [7.892, 5.108, 23.599], [6.141, 6.403, 23.23], [0.893, 3.736, 22.128], [4.392, 5.108, 23.602], [4.984, 7.215, 13.648], [7.062, 7.716, 13.448], [1.17, 2.765, 18.428], [7.857, 6.51, 19.89], [4.34, 6.46, 19.568], [0.263, 8.188, 15.869], [7.883, 3.977, 19.933], [0.891, 5.106, 23.599], [9.642, 7.872, 21.833], [6.642, 9.387, 17.827], [7.894, 7.551, 23.652], [8.767, 0.484, 14.204], [7.892, 3.741, 22.125], [2.641, 7.869, 21.839], [0.342, 4.666, 14.78], [4.39, 8.989, 22.129], [9.634, 5.308, 19.508], [7.892, 10.358, 23.6], [0.89, 10.356, 23.596], [4.53, 3.851, 19.987], [2.641, 2.619, 21.838], [6.511, 6.525, 17.637], [4.419, 9.678, 19.901], [4.389, 7.549, 23.658], [6.067, 5.467, 19.538], [9.642, 2.622, 21.838], [9.087, 8.168, 13.352], [3.022, 1.554, 18.624], [2.585, 5.585, 19.499], [4.391, 3.74, 22.127], [7.912, 7.777, 18.334], [9.488, 9.157, 17.992], [2.512, 10.256, 19.404], [2.641, 6.4, 23.231], [6.141, 5.155, 21.644], [4.39, 2.299, 23.654], [4.392, 10.358, 23.603], [4.476, 2.863, 18.192], [7.89, 2.301, 23.651], [9.639, 10.4, 21.642], [2.785, 4.092, 18.074], [6.264, 10.444, 19.468], [9.642, 5.149, 21.641], [0.891, 2.298, 23.657], [5.966, 1.476, 18.133], [0.731, 7.887, 17.904], [0.811, 9.163, 20.012], [9.641, 6.402, 23.225], [1.372, 7.458, 13.467], [0.892, 8.986, 22.125], [2.643, 5.148, 21.646], [8.762, 1.384, 16.865], [6.16, 4.085, 18.012], [7.875, 3.683, 16.159], [6.897, 6.345, 11.632], [0.881, 4.868, 9.934], [0.25, 9.351, 14.24], [3.367, 7.831, 12.658], [7.316, 4.366, 12.414], [5.724, 1.148, 14.902], [3.358, 2.123, 14.192], [6.241, 5.158, 15.859], [0.988, 4.043, 20.004], [2.22, 9.208, 17.818], [1.181, 2.851, 16.446], [7.175, 10.538, 15.969], [2.14, 1.342, 12.03], [1.955, 6.314, 17.428], [10.054, 6.248, 13.574], [7.748, 5.86, 14.134], [9.801, 2.757, 15.309], [2.354, 4.851, 15.896], [9.759, 3.65, 18.19], [7.028, 8.635, 15.204]]}, "run_times": ["melt and quench of 2 cells with the learned potential PET-MAD, 64 runs (167 atoms): 2,022 to 11,481 s each on 4 vCPUs (AMD EPYC, Intel Xeon).", "r²SCAN relaxation, 128 runs (167 atoms): 419 to 11,751 s each on 16 vCPUs (AMD EPYC, Intel Xeon).", "HSE06 single point, 4 runs (167 atoms): 603 to 1,278 s each on 16 vCPUs (AMD EPYC, Intel Xeon)."]}